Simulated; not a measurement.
{"series": "The ions of Mo(MeCp)(CO)ₙ(NO), in the gas", "what_changes": "the number of CO ligands, n", "about": "These values are gathered from the members' own records, and the series may have further members that aren't given here. A pair of members is compared in the methods that have both. The methods disagree on it if two put it in opposite orders, each by more than any stated margin, and it's otherwise too close to tell if one is within that margin. Signs are counted likewise. A percentage is null where the mean size is within the margin. Agreement between methods doesn't show that they're right.", "quantities": [{"quantity": "the vertical ionisation energy, in eV", "methods_and_checks": ["Single points in PySCF, in a triple-zeta basis with diffuse functions (quadruple zeta for CCSD(T)), on ωB97X-D3(BJ) structures, with a shared spin–orbit shift and, unless the value is vertical, zero-point energy. A member may never have been made. The check that follows covers only the members that are marked as within it. On 24 measured vertical ionisation energies of transition metals' compounds (d⁰ and d¹⁰ halides and oxides, metallocenes and two carbonyls), ωB97M-V is off by a mean of 0.22 eV (2.3%), which passes the limit of 5% that was set beforehand, as do its trends."], "members": [{"member": "Mo(MeCp)(NO)", "note": "The methods disagree on the spin of Mo(MeCp)(NO): the singlet is lower in B2GP-PLYP-D3(BJ), by up to 0.90 eV. The relaxed Mo(MeCp)(NO) is taken as the triplet in every method. In ωB97M-V, Mo(MeCp)(NO)⁺ at the neutral's structure is a mixture of spins (⟨S²⟩ is 1.38, against 0.75 for a pure doublet), and no energy is corrected for that. Its own record has more doubts.", "ωB97M-V": 6.47, "PBE0-D3(BJ)": 6.47, "r²SCAN-D4": 6.45, "B2GP-PLYP-D3(BJ)": 6.43, "CCSD(T)": 6.58}, {"member": "Mo(MeCp)(CO)(NO)", "note": "The double hybrid lies 0.90 eV outside the other functionals' range for this value. Either side may be wrong, as where one determinant describes a species badly. In the reference determinant of B2GP-PLYP-D3(BJ), Mo(MeCp)(CO)(NO)⁺ at the neutral's structure is a mixture of spins (⟨S²⟩ is 1.54, against 0.75 for a pure doublet), which makes B2GP-PLYP-D3(BJ) less sure.", "ωB97M-V": 7.08, "PBE0-D3(BJ)": 7.07, "r²SCAN-D4": 7.06, "B2GP-PLYP-D3(BJ)": 7.98}, {"member": "Mo(MeCp)(CO)2(NO)", "note": "The double hybrid lies 0.68 eV outside the other functionals' range for this value. Either side may be wrong, as where one determinant describes a species badly. In the reference determinant of B2GP-PLYP-D3(BJ), Mo(MeCp)(CO)2(NO)⁺ at the neutral's structure is a mixture of spins (⟨S²⟩ is 1.23, against 0.75 for a pure doublet), which makes B2GP-PLYP-D3(BJ) less sure.", "ωB97M-V": 7.66, "PBE0-D3(BJ)": 7.74, "r²SCAN-D4": 7.76, "B2GP-PLYP-D3(BJ)": 8.44}], "agreement": {"margin": 0.05, "all methods": {"on_each_member's_sign": {"agree": 3, "disagree": 0}, "on_each_pair's_order": {"agree": 3, "disagree": 0}}, "PBE0-D3(BJ) against ωB97M-V": {"on_each_member's_sign": {"agree": 3, "disagree": 0}, "on_each_pair's_order": {"agree": 3, "disagree": 0}, "mean_difference": 0.0233, "mean_absolute_difference_as_percent_of_the_mean_size": 0.4, "mean_absolute_difference_in_changes_between_members_as_percent_of_their_mean_size": 7.6}, "r²SCAN-D4 against ωB97M-V": {"on_each_member's_sign": {"agree": 3, "disagree": 0}, "on_each_pair's_order": {"agree": 3, "disagree": 0}, "mean_difference": 0.02, "mean_absolute_difference_as_percent_of_the_mean_size": 0.7, "mean_absolute_difference_in_changes_between_members_as_percent_of_their_mean_size": 10.1}, "B2GP-PLYP-D3(BJ) against ωB97M-V": {"on_each_member's_sign": {"agree": 3, "disagree": 0}, "on_each_pair's_order": {"agree": 3, "disagree": 0}, "mean_difference": 0.547, "mean_absolute_difference_as_percent_of_the_mean_size": 8.1, "mean_absolute_difference_in_changes_between_members_as_percent_of_their_mean_size": 79.0}}}, {"quantity": "the adiabatic ionisation energy, in eV", "methods_and_checks": ["Single points in PySCF, in a triple-zeta basis with diffuse functions (quadruple zeta for CCSD(T)), on ωB97X-D3(BJ) structures, with a shared spin–orbit shift and, unless the value is vertical, zero-point energy. A member may never have been made. Each ion has the lowest form that any start reached. Other isomers weren't searched for, and may lie lower. The check that follows covers only the members that are marked as within it. On 23 measured adiabatic ionisation energies of transition metals' compounds (small oxides, carbonyls, Cp compounds and three monofluorides), ωB97M-V is off by a mean of 0.22 eV (2.9%), which passes the limit of 5% that was set beforehand, as do its trends."], "members": [{"member": "Mo(MeCp)(NO)", "note": "The methods disagree on the spin of Mo(MeCp)(NO): the singlet is lower in B2GP-PLYP-D3(BJ), by up to 0.90 eV. The relaxed Mo(MeCp)(NO) is taken as the triplet in every method. In the reference determinant of CCSD(T), Mo(MeCp)(NO) is a mixture of spins (⟨S²⟩ is 2.46, against 2.00 for a pure triplet), which makes CCSD(T) and B2GP-PLYP-D3(BJ) less sure. Its own record has more doubts.", "ωB97M-V": 6.26, "PBE0-D3(BJ)": 6.25, "r²SCAN-D4": 6.24, "B2GP-PLYP-D3(BJ)": 6.23, "CCSD(T)": 6.33}, {"member": "Mo(MeCp)(CO)(NO)", "note": "The double hybrid lies 0.87 eV outside the other functionals' range for this value. Either side may be wrong, as where one determinant describes a species badly. In the reference determinant of B2GP-PLYP-D3(BJ), Mo(MeCp)(CO)(NO)⁺ is a mixture of spins (⟨S²⟩ is 1.54, against 0.75 for a pure doublet), which makes B2GP-PLYP-D3(BJ) less sure. Its own record has more doubts.", "ωB97M-V": 6.92, "PBE0-D3(BJ)": 6.95, "r²SCAN-D4": 7.0, "B2GP-PLYP-D3(BJ)": 7.87}, {"member": "Mo(MeCp)(CO)2(NO)", "note": "The double hybrid lies 0.70 eV outside the other functionals' range for this value. Either side may be wrong, as where one determinant describes a species badly. In the reference determinant of B2GP-PLYP-D3(BJ), Mo(MeCp)(CO)2(NO)⁺ is a mixture of spins (⟨S²⟩ is 1.32, against 0.75 for a pure doublet), which makes B2GP-PLYP-D3(BJ) less sure.", "ωB97M-V": 7.29, "PBE0-D3(BJ)": 7.48, "r²SCAN-D4": 7.56, "B2GP-PLYP-D3(BJ)": 8.26}], "agreement": {"margin": 0.05, "all methods": {"on_each_member's_sign": {"agree": 3, "disagree": 0}, "on_each_pair's_order": {"agree": 3, "disagree": 0}}, "PBE0-D3(BJ) against ωB97M-V": {"on_each_member's_sign": {"agree": 3, "disagree": 0}, "on_each_pair's_order": {"agree": 3, "disagree": 0}, "mean_difference": 0.07, "mean_absolute_difference_as_percent_of_the_mean_size": 1.1, "mean_absolute_difference_in_changes_between_members_as_percent_of_their_mean_size": 19.4}, "r²SCAN-D4 against ωB97M-V": {"on_each_member's_sign": {"agree": 3, "disagree": 0}, "on_each_pair's_order": {"agree": 3, "disagree": 0}, "mean_difference": 0.11, "mean_absolute_difference_as_percent_of_the_mean_size": 1.8, "mean_absolute_difference_in_changes_between_members_as_percent_of_their_mean_size": 28.2}, "B2GP-PLYP-D3(BJ) against ωB97M-V": {"on_each_member's_sign": {"agree": 3, "disagree": 0}, "on_each_pair's_order": {"agree": 3, "disagree": 0}, "mean_difference": 0.63, "mean_absolute_difference_as_percent_of_the_mean_size": 9.5, "mean_absolute_difference_in_changes_between_members_as_percent_of_their_mean_size": 97.1}}}, {"quantity": "the adiabatic electron affinity, in eV", "methods_and_checks": ["Single points in PySCF, in a triple-zeta basis with diffuse functions (quadruple zeta for CCSD(T)), on ωB97X-D3(BJ) structures, with a shared spin–orbit shift and, unless the value is vertical, zero-point energy. A member may never have been made. Each ion has the lowest form that any start reached. Other isomers weren't searched for, and may lie lower. The check that follows covers only the members that are marked as within it. On 36 measured adiabatic electron affinities of transition metals' compounds (mostly oxides and carbonyls, with only two halides), ωB97M-V is off by a mean of 0.20 eV (9.8%), which passes the limit of 12% that was set beforehand, as do its trends."], "members": [{"member": "Mo(MeCp)(NO)", "note": "The methods disagree on the spin of Mo(MeCp)(NO): the singlet is lower in B2GP-PLYP-D3(BJ), by up to 0.90 eV. The relaxed Mo(MeCp)(NO) is taken as the triplet in every method. In the reference determinant of CCSD(T), Mo(MeCp)(NO) is a mixture of spins (⟨S²⟩ is 2.46, against 2.00 for a pure triplet), which makes CCSD(T) and B2GP-PLYP-D3(BJ) less sure. Its own record has more doubts.", "ωB97M-V": 1.26, "PBE0-D3(BJ)": 1.22, "r²SCAN-D4": 1.28, "B2GP-PLYP-D3(BJ)": 1.38, "CCSD(T)": 1.39}, {"member": "Mo(MeCp)(CO)(NO)", "note": "In the reference determinant of B2GP-PLYP-D3(BJ), Mo(MeCp)(CO)(NO)⁻ is a mixture of spins (⟨S²⟩ is 1.12, against 0.75 for a pure doublet), which makes B2GP-PLYP-D3(BJ) less sure. ", "ωB97M-V": 1.45, "PBE0-D3(BJ)": 1.49, "r²SCAN-D4": 1.49, "B2GP-PLYP-D3(BJ)": 0.96}, {"member": "Mo(MeCp)(CO)2(NO)", "note": "In the reference determinant of B2GP-PLYP-D3(BJ), Mo(MeCp)(CO)2(NO)⁻ is a mixture of spins (⟨S²⟩ is 1.10, against 0.75 for a pure doublet), which makes B2GP-PLYP-D3(BJ) less sure.", "ωB97M-V": 0.81, "PBE0-D3(BJ)": 0.88, "r²SCAN-D4": 0.93, "B2GP-PLYP-D3(BJ)": 0.22}], "agreement": {"margin": 0.05, "all methods": {"on_each_member's_sign": {"agree": 3, "disagree": 0}, "on_each_pair's_order": {"agree": 2, "disagree": 1}}, "PBE0-D3(BJ) against ωB97M-V": {"on_each_member's_sign": {"agree": 3, "disagree": 0}, "on_each_pair's_order": {"agree": 3, "disagree": 0}, "mean_difference": 0.0233, "mean_absolute_difference_as_percent_of_the_mean_size": 4.3, "mean_absolute_difference_in_changes_between_members_as_percent_of_their_mean_size": 17.2}, "r²SCAN-D4 against ωB97M-V": {"on_each_member's_sign": {"agree": 3, "disagree": 0}, "on_each_pair's_order": {"agree": 3, "disagree": 0}, "mean_difference": 0.06, "mean_absolute_difference_as_percent_of_the_mean_size": 5.1, "mean_absolute_difference_in_changes_between_members_as_percent_of_their_mean_size": 15.6}, "B2GP-PLYP-D3(BJ) against ωB97M-V": {"on_each_member's_sign": {"agree": 3, "disagree": 0}, "on_each_pair's_order": {"agree": 2, "disagree": 1}, "mean_difference": -0.32, "mean_absolute_difference_as_percent_of_the_mean_size": 34.1, "mean_absolute_difference_in_changes_between_members_as_percent_of_their_mean_size": 110.9}}}, {"quantity": "the peak of the total cross section for ionisation by electrons, in Å²", "methods_and_checks": ["The binary-encounter-Bethe (BEB) model, on PySCF's Hartree–Fock orbitals with its threshold moved to DFT's ionisation energy, or on G₀W₀'s levels from ωB97X-D3(BJ). Both have core potentials beyond Ne. On 1 measured peak cross section of a transition metal's compound, BEB on Hartree–Fock's levels is off by 0.30 Å² (2.0%), but that is too few to judge."], "members": [{"member": "Mo(MeCp)(NO)", "note": "The methods disagree on the spin of Mo(MeCp)(NO): the singlet is lower in B2GP-PLYP-D3(BJ), by up to 0.90 eV. The relaxed Mo(MeCp)(NO) is taken as the triplet in every method. In the reference determinant of CCSD(T), Mo(MeCp)(NO) is a mixture of spins (⟨S²⟩ is 2.46, against 2.00 for a pure triplet), which makes CCSD(T) and B2GP-PLYP-D3(BJ) less sure.", "BEB on Hartree–Fock's levels": 20.7, "BEB on G₀W₀'s levels": 25.2}, {"member": "Mo(MeCp)(CO)(NO)", "BEB on Hartree–Fock's levels": 23.8, "BEB on G₀W₀'s levels": 27.5}, {"member": "Mo(MeCp)(CO)2(NO)", "BEB on Hartree–Fock's levels": 25.7, "BEB on G₀W₀'s levels": 29.6}], "agreement": {"BEB on G₀W₀'s levels against BEB on Hartree–Fock's levels": {"on_each_member's_sign": {"agree": 3, "disagree": 0}, "on_each_pair's_order": {"agree": 3, "disagree": 0}, "mean_difference": 4.03, "mean_absolute_difference_as_percent_of_the_mean_size": 17.2, "mean_absolute_difference_in_changes_between_members_as_percent_of_their_mean_size": 16.0}}}, {"quantity": "the mean static electronic polarisability, in Å³", "methods_and_checks": ["ωB97M-V without its VV10 term, in PySCF, with all electrons in x2c-TZVPPall and diffuse functions. The polarisability is the electronic part alone, from the dipole in small static fields. The check that follows covers only the members that are marked as within it. On 16 measured polarisabilities (of hydrides, halides, three metallocenes and OsO4), ωB97M-V is off by a mean of 0.31 Å³ (3.6%), which passes the limit of 6% that was set beforehand, as do its trends."], "members": [{"member": "Mo(MeCp)(NO)", "note": "The methods disagree on the spin of Mo(MeCp)(NO): the singlet is lower in B2GP-PLYP-D3(BJ), by up to 0.90 eV. The relaxed Mo(MeCp)(NO) is taken as the triplet in every method. In the reference determinant of CCSD(T), Mo(MeCp)(NO) is a mixture of spins (⟨S²⟩ is 2.46, against 2.00 for a pure triplet), which makes CCSD(T) and B2GP-PLYP-D3(BJ) less sure.", "ωB97M-V": 18.7}, {"member": "Mo(MeCp)(CO)(NO)", "ωB97M-V": 20.2}, {"member": "Mo(MeCp)(CO)2(NO)", "ωB97M-V": 22.3}]}]}